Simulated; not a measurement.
{"material": "NiSb₂ on 4H-SiC(000-1)", "family": "contacts to silicon carbide", "design": {"semiconductor": "4H-SiC", "face": "(000-1)", "contact": "NiSb2"}, "name": "NiSb₂ on 4H-SiC(000-1)", "semiconductor": "4H-SiC", "semiconductor_face": "(000-1)", "contact": "NiSb2", "contact_structure": "relaxed from COD 9012553", "contact_space_group": "Pnnm", "spin": "none, so any magnetic order is left out", "terminating_element": null, "segregated_element": null, "method": "Periodic cells of alternating semiconductor and contact, each with two interfaces and its own orientation of the contact, which takes the strain. The learned potential PET-MAD chose each cell's endings and arrangement. Our DFT code then relaxed all but the semiconductor's middle in r²SCAN (PAW, 480 eV). A barrier joins r²SCAN's Fermi level to the bulk's HSE06 band edges through the electrostatic potential in that middle, with spin–orbit coupling in the valence edge. It is the named face's, and the interface energy is the mean of that face's and the opposite one's. The interface energy is against the bulk semiconductor and the strained contact, whose strain energy is the learned potential's, at the chemical potentials given, and against the pure element for any added atoms. A relaxation has settled once its forces are under 0.12 eV/Å and the next step promises under 0.03 eV, or once they are under 0.35 eV/Å and two steps have gained under 0.03 eV.", "check_against_measurements": {"summary": "This method failed its comparison with measurements on such contacts. Against 8 published barriers of cleanly laid or reacted contacts on bare 6H-SiC, it was 0.39 eV off (root mean square), and 0.18 eV too high on average. Seven more, on oxygen-covered 3C-SiC, were 0.71 eV too low. Over all 15, the difference between two contacts was 0.51 eV off, which is worse than the 0.41 eV of predicting none, and had the right sign in only 12 of 23 pairs that differ by 0.2 eV or more. Most compounds, and interface energies, are unchecked. The calculated gaps are 0.11 to 0.14 eV under the measured ones in Hara's thesis (Kyoto University). So these values are this method's, and aren't known to be a real contact's.", "properties": {}}, "notes": ["on this polar face the barrier is rough, as the potential's slope in the semiconductor's middle is followed in a straight line to the face", "every interface is clean and at 0 K; the search lets the outer 3 to 4 Å of each crystal mix, which for a reactive metal can take up most or all of the contact, as that may be only 11 Å thick", "the search is short and can miss the lowest arrangement, and the barriers have no image lowering or band bending", "the k-mesh is shifted to leave out the zone's centre, so states at a band's very edge aren't sampled; a negative barrier means that the Fermi level lies in the band, and its size is rough", "VASP supplied the band edges' small steps from the k-mesh to the true extrema, and the spin–orbit shift", "the search could add or remove outer atoms, so the element that meets the contact needn't be the one that usually ends this face"], "electron_barrier_eV": 1.28, "hole_barrier_eV": 1.86, "hse06_band_gap_eV": 3.14, "interface_energy_J_per_m2": 1.7, "values_are": "means over the cells", "cells_without_a_result": 0, "barrier_standard_error_eV": 0.19, "barrier_standard_error_is": "from the 0.27 eV by which such a contact's cells usually scatter", "chemical_potentials_against_the_elements_eV": {"Si": -0.36, "C": -0.36, "Ni": -0.29, "Sb": -0.15}, "cells": [{"contact_face": "(001)", "contact_strains_percent": [2.6, -2.5], "area_angstrom2": 32.8, "formula": "C32Ni9Sb13Si36", "electron_barrier_eV": 1.22, "hole_barrier_eV": 1.92, "interface_energy_J_per_m2": 1.71, "rough_electron_barrier_at_the_opposite_face_eV": 1.75, "k_mesh": [6, 4, 1], "largest_force_eV_per_angstrom": 0.07, "relaxation_settled": true, "thickest_mixed_layer_angstrom": 0.0, "contact_atoms": 22, "contact_atoms_over_3.6_angstrom_from_the_semiconductors": 13, "structure_from_the_learned_potential": {"lattice_angstrom": [[4.614, 2.664, 0.0], [-3.076, 5.327, 0.0], [2.164, -0.404, 35.745]], "species": ["Sb", "Sb", "Ni", "Ni", "Sb", "Sb", "Ni", "Si", "Si", "Si", "Si", "C", "C", "C", "C", "Si", "Si", "Si", "Si", "C", "C", "C", "C", "Si", "Si", "Si", "Si", "C", "C", "C", "C", "Si", "Si", "Si", "Si", "C", "C", "C", "C", "Si", "Si", "Si", "Si", "C", "C", "C", "C", "Si", "Si", "Si", "Si", "C", "C", "C", "C", "Si", "Si", "Si", "Si", "C", "C", "C", "C", "Si", "Si", "Si", "Si", "C", "C", "C", "C", "Si", "Si", "Si", "Si", "Ni", "Ni", "Sb", "Sb", "Sb", "Ni", "Sb", "Ni", "Sb", "Ni", "Sb", "Sb", "Sb", "Ni", "Sb"], "cartesian_positions_angstrom": [[-2.43, 4.924, -14.941], [0.987, 4.988, -14.771], [3.087, 3.645, -14.739], [-0.645, 5.065, -12.868], [-0.982, 2.677, -12.853], [2.294, 2.157, -12.765], [0.073, 0.478, -12.7], [-0.049, 5.31, -10.536], [0.008, 0.047, -10.476], [3.063, 5.311, -10.33], [1.579, 2.656, -10.294], [1.507, 6.224, -9.853], [0.01, 3.549, -9.785], [-1.527, 6.204, -9.735], [3.088, 3.561, -9.708], [1.523, 6.22, -7.918], [0.003, 3.557, -7.873], [-1.533, 6.211, -7.863], [3.085, 3.557, -7.84], [-1.546, 4.431, -7.266], [1.535, 4.452, -7.258], [0.004, 7.102, -7.246], [0.01, 1.783, -7.24], [0.002, 7.102, -5.352], [0.004, 1.782, -5.349], [1.536, 4.447, -5.356], [-1.542, 4.436, -5.361], [1.538, 6.217, -4.719], [1.538, 0.886, -4.723], [3.076, 3.554, -4.724], [-0.001, 3.556, -4.722], [1.538, 6.215, -2.832], [1.538, 0.888, -2.832], [3.076, 3.552, -2.832], [0.0, 3.552, -2.832], [3.076, 5.327, -2.209], [0.0, 5.327, -2.209], [0.0, 0.0, -2.209], [1.538, 2.664, -2.209], [3.076, 5.327, -0.315], [0.0, 5.327, -0.315], [0.0, 0.0, -0.315], [1.538, 2.664, -0.315], [1.538, 6.215, 0.315], [1.538, 0.888, 0.315], [3.076, 3.552, 0.315], [0.0, 3.552, 0.315], [1.538, 6.215, 2.203], [1.538, 0.888, 2.203], [3.076, 3.552, 2.203], [0.0, 3.552, 2.203], [0.0, 7.103, 2.826], [0.0, 1.776, 2.826], [1.538, 4.44, 2.826], [-1.538, 4.44, 2.826], [0.002, 7.102, 4.717], [0.001, 1.77, 4.714], [1.54, 4.446, 4.72], [-1.542, 4.438, 4.725], [1.529, 6.224, 5.383], [1.542, 0.89, 5.359], [3.073, 3.544, 5.347], [0.006, 3.545, 5.333], [0.006, 3.527, 7.202], [3.068, 3.551, 7.231], [-1.514, 6.217, 7.244], [1.529, 6.219, 7.294], [3.068, 5.316, 7.806], [-0.006, 5.281, 7.873], [0.014, 0.038, 7.887], [1.548, 2.666, 7.913], [0.083, 0.64, 9.679], [-1.353, 2.628, 9.681], [-0.218, 4.81, 9.704], [1.381, 2.75, 9.864], [1.557, 4.723, 11.077], [-1.21, 6.194, 11.113], [1.086, 7.15, 11.634], [-0.262, 4.514, 13.128], [3.182, 4.544, 13.128], [0.661, 0.497, 13.378], [1.339, 7.041, 15.246], [1.467, 4.544, 15.11], [1.561, 2.03, 15.139], [0.697, 0.56, 17.1], [-0.242, 4.527, 17.05], [3.167, 4.567, 17.065], [1.367, 7.09, 19.029], [1.471, 4.549, 18.982], [1.567, 2.011, 19.027]]}, "structure_relaxed_in_r2scan": {"lattice_angstrom": [[4.614, 2.664, 0.0], [-3.076, 5.327, 0.0], [2.162, -0.357, 35.7]], "species": ["Sb", "Sb", "Ni", "Ni", "Sb", "Sb", "Ni", "Si", "Si", "Si", "Si", "C", "C", "C", "C", "Si", "Si", "Si", "Si", "C", "C", "C", "C", "Si", "Si", "Si", "Si", "C", "C", "C", "C", "Si", "Si", "Si", "Si", "C", "C", "C", "C", "Si", "Si", "Si", "Si", "C", "C", "C", "C", "Si", "Si", "Si", "Si", "C", "C", "C", "C", "Si", "Si", "Si", "Si", "C", "C", "C", "C", "Si", "Si", "Si", "Si", "C", "C", "C", "C", "Si", "Si", "Si", "Si", "Ni", "Ni", "Sb", "Sb", "Sb", "Ni", "Sb", "Ni", "Sb", "Ni", "Sb", "Sb", "Sb", "Ni", "Sb"], "cartesian_positions_angstrom": [[-2.471, 4.851, -14.929], [0.975, 4.928, -14.75], [3.08, 3.61, -14.751], [-0.674, 5.047, -12.85], [-0.966, 2.64, -12.842], [2.292, 2.135, -12.753], [0.075, 0.432, -12.71], [-0.045, 5.324, -10.526], [0.014, 0.053, -10.474], [3.056, 5.317, -10.336], [1.582, 2.666, -10.298], [1.51, 6.233, -9.844], [0.007, 3.557, -9.79], [-1.532, 6.218, -9.733], [3.092, 3.566, -9.706], [1.522, 6.226, -7.917], [0.005, 3.562, -7.881], [-1.536, 6.218, -7.868], [3.086, 3.563, -7.845], [-1.545, 4.436, -7.262], [1.534, 4.455, -7.252], [0.001, 7.108, -7.241], [0.007, 1.788, -7.233], [0.003, 7.104, -5.353], [0.003, 1.783, -5.348], [1.534, 4.448, -5.358], [-1.542, 4.438, -5.362], [1.539, 6.219, -4.716], [1.54, 0.888, -4.719], [3.075, 3.556, -4.72], [-0.0, 3.558, -4.718], [1.538, 6.215, -2.832], [1.538, 0.888, -2.832], [3.076, 3.552, -2.832], [0.0, 3.552, -2.832], [3.076, 5.327, -2.209], [0.0, 5.327, -2.209], [0.0, 0.0, -2.209], [1.538, 2.664, -2.209], [3.076, 5.327, -0.315], [0.0, 5.327, -0.315], [0.0, 0.0, -0.315], [1.538, 2.664, -0.315], [1.538, 6.215, 0.315], [1.538, 0.888, 0.315], [3.076, 3.552, 0.315], [0.0, 3.552, 0.315], [1.538, 6.215, 2.203], [1.538, 0.888, 2.203], [3.076, 3.552, 2.203], [0.0, 3.552, 2.203], [0.0, 7.103, 2.826], [0.0, 1.776, 2.826], [1.538, 4.44, 2.826], [-1.538, 4.44, 2.826], [0.003, 7.1, 4.718], [0.004, 1.767, 4.715], [1.541, 4.445, 4.72], [-1.54, 4.437, 4.728], [1.532, 6.223, 5.383], [1.546, 0.889, 5.362], [3.076, 3.544, 5.345], [0.01, 3.543, 5.332], [0.013, 3.534, 7.201], [3.069, 3.554, 7.226], [-1.511, 6.216, 7.252], [1.533, 6.218, 7.299], [3.079, 5.321, 7.808], [0.002, 5.283, 7.883], [0.012, 0.037, 7.892], [1.556, 2.667, 7.906], [0.054, 0.631, 9.684], [-1.336, 2.635, 9.682], [-0.164, 4.832, 9.729], [1.422, 2.762, 9.852], [1.627, 4.705, 11.088], [-1.268, 6.194, 11.099], [1.063, 7.1, 11.641], [-0.27, 4.534, 13.127], [3.181, 4.573, 13.135], [0.635, 0.504, 13.365], [1.324, 7.05, 15.23], [1.453, 4.564, 15.109], [1.541, 2.05, 15.131], [0.687, 0.562, 17.081], [-0.261, 4.538, 17.043], [3.164, 4.573, 17.058], [1.345, 7.075, 19.01], [1.456, 4.544, 18.972], [1.556, 2.021, 18.998]]}}, {"contact_face": "(010)", "contact_strains_percent": [5.9, 2.6], "area_angstrom2": 65.5, "formula": "C64Ni14Sb24Si72", "electron_barrier_eV": 1.34, "hole_barrier_eV": 1.79, "interface_energy_J_per_m2": 1.7, "rough_electron_barrier_at_the_opposite_face_eV": 1.15, "k_mesh": [6, 2, 1], "largest_force_eV_per_angstrom": 0.104, "relaxation_settled": true, "thickest_mixed_layer_angstrom": 0.0, "contact_atoms": 38, "contact_atoms_over_3.6_angstrom_from_the_semiconductors": 23, "structure_from_the_learned_potential": {"lattice_angstrom": [[4.614, 2.664, 0.0], [-6.152, 10.655, 0.0], [2.248, 1.303, 34.893]], "species": ["Sb", "Sb", "Sb", "Ni", "Ni", "Ni", "Sb", "Sb", "Sb", "Sb", "Sb", "Ni", "Sb", "Si", "Si", "Si", "Si", "Si", "Si", "Si", "Si", "C", "C", "C", "C", "C", "C", "C", "C", "Si", "Si", "Si", "Si", "Si", "Si", "Si", "Si", "C", "C", "C", "C", "C", "C", "C", "C", "Si", "Si", "Si", "Si", "Si", "Si", "Si", "Si", "C", "C", "C", "C", "C", "C", "C", "C", "Si", "Si", "Si", "Si", "Si", "Si", "Si", "Si", "C", "C", "C", "C", "C", "C", "C", "C", "Si", "Si", "Si", "Si", "Si", "Si", "Si", "Si", "C", "C", "C", "C", "C", "C", "C", "C", "Si", "Si", "Si", "Si", "Si", "Si", "Si", "Si", "C", "C", "C", "C", "C", "C", "C", "C", "Si", "Si", "Si", "Si", "Si", "Si", "Si", "Si", "C", "C", "C", "C", "C", "C", "C", "C", "Si", "Si", "Si", "Si", "Si", "Si", "Si", "Si", "C", "C", "C", "C", "C", "C", "C", "C", "Si", "Si", "Si", "Si", "Si", "Si", "Si", "Si", "Ni", "Ni", "Ni", "Ni", "Sb", "Sb", "Sb", "Sb", "Sb", "Sb", "Ni", "Ni", "Ni", "Sb", "Sb", "Sb", "Sb", "Sb", "Sb", "Ni", "Ni", "Ni", "Sb", "Sb", "Sb"], "cartesian_positions_angstrom": [[-0.339, 6.896, -15.797], [1.62, 3.297, -15.652], [-2.488, 10.374, -15.667], [3.507, 1.995, -14.714], [-0.455, 9.173, -14.591], [1.57, 5.663, -14.582], [-2.976, 5.386, -13.196], [-1.171, 2.19, -13.007], [-4.845, 8.547, -13.017], [-0.08, 4.868, -12.96], [-1.975, 8.158, -12.962], [-6.027, 10.728, -12.727], [-3.77, 12.023, -12.581], [-3.076, 5.33, -10.467], [-6.127, 10.671, -10.439], [3.092, 5.284, -10.406], [0.015, 5.302, -10.39], [-1.554, 8.02, -10.392], [-0.033, 10.694, -10.409], [1.589, 2.622, -10.342], [-3.089, 10.722, -10.338], [1.549, 6.216, -9.837], [0.004, 8.892, -9.838], [-1.536, 6.218, -9.833], [0.016, 3.529, -9.79], [-3.09, 8.907, -9.792], [3.092, 3.547, -9.734], [-1.536, 11.563, -9.735], [-4.628, 11.538, -9.658], [-1.54, 6.216, -7.9], [1.542, 6.215, -7.9], [-0.0, 8.887, -7.9], [0.006, 3.541, -7.871], [-3.084, 8.892, -7.872], [3.083, 3.55, -7.85], [-1.538, 11.553, -7.85], [-4.618, 11.543, -7.807], [0.0, 7.106, -7.295], [-1.538, 4.442, -7.285], [-3.075, 7.105, -7.286], [1.535, 4.446, -7.266], [-1.536, 9.765, -7.267], [-4.613, 9.762, -7.227], [-3.073, 12.435, -7.224], [-0.006, 1.783, -7.227], [-3.074, 12.434, -5.335], [-0.004, 1.781, -5.337], [-1.536, 9.766, -5.355], [-4.613, 9.764, -5.337], [0.001, 7.106, -5.368], [-3.075, 7.104, -5.364], [1.536, 4.445, -5.355], [-1.538, 4.443, -5.364], [-1.538, 11.539, -4.719], [1.536, 0.888, -4.717], [0.003, 8.878, -4.735], [-3.072, 8.876, -4.726], [1.538, 6.221, -4.735], [-1.537, 6.218, -4.738], [3.071, 3.556, -4.719], [-0.003, 3.559, -4.726], [-1.538, 11.543, -2.832], [1.538, 0.888, -2.832], [0.0, 8.879, -2.832], [-3.076, 8.879, -2.832], [1.538, 6.215, -2.832], [-1.538, 6.215, -2.832], [3.076, 3.552, -2.832], [0.0, 3.552, -2.832], [0.0, 10.655, -2.209], [-3.076, 10.655, -2.209], [-3.076, 5.327, -2.209], [-1.538, 7.991, -2.209], [-1.538, 2.664, -2.209], [0.0, 5.327, -2.209], [0.0, 0.0, -2.209], [1.538, 2.664, -2.209], [0.0, 10.655, -0.315], [-3.076, 10.655, -0.315], [-3.076, 5.327, -0.315], [-1.538, 7.991, -0.315], [-1.538, 2.664, -0.315], [0.0, 5.327, -0.315], [0.0, 0.0, -0.315], [1.538, 2.664, -0.315], [-1.538, 11.543, 0.315], [1.538, 0.888, 0.315], [0.0, 8.879, 0.315], [-3.076, 8.879, 0.315], [1.538, 6.215, 0.315], [-1.538, 6.215, 0.315], [3.076, 3.552, 0.315], [0.0, 3.552, 0.315], [-1.538, 11.543, 2.203], [1.538, 0.888, 2.203], [0.0, 8.879, 2.203], [-3.076, 8.879, 2.203], [1.538, 6.215, 2.203], [-1.538, 6.215, 2.203], [3.076, 3.552, 2.203], [0.0, 3.552, 2.203], [-3.076, 12.431, 2.826], [0.0, 1.776, 2.826], [-1.538, 9.767, 2.826], [-4.614, 9.767, 2.826], [0.0, 7.103, 2.826], [-3.076, 7.103, 2.826], [1.538, 4.44, 2.826], [-1.538, 4.44, 2.826], [-3.076, 12.431, 4.724], [-0.003, 1.772, 4.714], [-1.536, 9.769, 4.727], [-4.614, 9.765, 4.718], [0.005, 7.109, 4.723], [-3.084, 7.101, 4.721], [1.545, 4.437, 4.716], [-1.538, 4.436, 4.709], [-1.537, 11.547, 5.366], [1.53, 0.885, 5.346], [-0.008, 8.88, 5.395], [-3.072, 8.876, 5.352], [1.542, 6.208, 5.358], [-1.536, 6.216, 5.33], [3.08, 3.55, 5.372], [0.004, 3.552, 5.331], [-1.543, 6.202, 7.194], [0.012, 3.548, 7.201], [1.523, 0.885, 7.226], [-3.081, 8.88, 7.232], [1.552, 6.2, 7.248], [-1.543, 11.556, 7.26], [3.085, 3.548, 7.273], [-0.011, 8.879, 7.311], [-3.087, 10.672, 7.828], [1.545, 7.972, 7.838], [1.54, 2.656, 7.84], [0.004, 5.318, 7.848], [-1.506, 2.674, 7.867], [-4.613, 8.014, 7.888], [-1.568, 7.964, 7.909], [4.612, 2.663, 7.922], [-3.29, 10.492, 9.69], [-2.813, 5.244, 9.701], [1.249, 2.616, 9.71], [-0.387, 5.355, 9.708], [-4.436, 8.405, 9.742], [-1.177, 2.789, 9.737], [-1.675, 7.448, 9.751], [0.083, 0.047, 9.854], [2.766, 3.738, 11.017], [-1.618, 11.206, 11.029], [0.218, 7.216, 11.021], [-3.452, 6.962, 11.165], [-1.564, 8.786, 11.999], [2.431, 1.465, 12.034], [0.738, 4.966, 12.07], [-2.973, 5.283, 13.184], [-5.07, 9.006, 13.291], [-0.874, 1.807, 13.294], [-2.799, 7.897, 14.037], [-0.666, 4.294, 14.077], [1.358, 0.79, 14.175], [-2.516, 10.41, 14.976], [1.626, 3.28, 14.988], [-0.504, 6.831, 14.904], [-3.803, 7.272, 16.309], [-5.824, 10.832, 16.421], [-1.732, 3.717, 16.34], [-1.455, 10.972, 17.194], [2.642, 3.896, 17.212], [0.566, 7.426, 17.15], [-1.736, 8.457, 18.065], [-3.754, 12.028, 18.161], [0.321, 4.917, 18.084]]}, "structure_relaxed_in_r2scan": {"lattice_angstrom": [[4.614, 2.664, 0.0], [-6.152, 10.655, 0.0], [2.269, 1.336, 34.885]], "species": ["Sb", "Sb", "Sb", "Ni", "Ni", "Ni", "Sb", "Sb", "Sb", "Sb", "Sb", "Ni", "Sb", "Si", "Si", "Si", "Si", "Si", "Si", "Si", "Si", "C", "C", "C", "C", "C", "C", "C", "C", "Si", "Si", "Si", "Si", "Si", "Si", "Si", "Si", "C", "C", "C", "C", "C", "C", "C", "C", "Si", "Si", "Si", "Si", "Si", "Si", "Si", "Si", "C", "C", "C", "C", "C", "C", "C", "C", "Si", "Si", "Si", "Si", "Si", "Si", "Si", "Si", "C", "C", "C", "C", "C", "C", "C", "C", "Si", "Si", "Si", "Si", "Si", "Si", "Si", "Si", "C", "C", "C", "C", "C", "C", "C", "C", "Si", "Si", "Si", "Si", "Si", "Si", "Si", "Si", "C", "C", "C", "C", "C", "C", "C", "C", "Si", "Si", "Si", "Si", "Si", "Si", "Si", "Si", "C", "C", "C", "C", "C", "C", "C", "C", "Si", "Si", "Si", "Si", "Si", "Si", "Si", "Si", "C", "C", "C", "C", "C", "C", "C", "C", "Si", "Si", "Si", "Si", "Si", "Si", "Si", "Si", "Ni", "Ni", "Ni", "Ni", "Sb", "Sb", "Sb", "Sb", "Sb", "Sb", "Ni", "Ni", "Ni", "Sb", "Sb", "Sb", "Sb", "Sb", "Sb", "Ni", "Ni", "Ni", "Sb", "Sb", "Sb"], "cartesian_positions_angstrom": [[-0.345, 6.893, -15.838], [1.603, 3.309, -15.665], [-2.473, 10.374, -15.678], [3.495, 2.005, -14.694], [-0.457, 9.144, -14.577], [1.549, 5.683, -14.574], [-3.018, 5.359, -13.18], [-1.159, 2.19, -13.039], [-4.834, 8.554, -13.047], [-0.1, 4.896, -12.957], [-1.96, 8.111, -12.957], [-6.01, 10.738, -12.708], [-3.756, 12.037, -12.566], [-3.083, 5.324, -10.47], [-6.125, 10.672, -10.438], [3.092, 5.274, -10.421], [0.018, 5.301, -10.395], [-1.554, 8.022, -10.395], [-0.04, 10.698, -10.424], [1.599, 2.615, -10.335], [-3.089, 10.734, -10.335], [1.553, 6.213, -9.821], [0.004, 8.896, -9.822], [-1.539, 6.216, -9.824], [0.018, 3.522, -9.791], [-3.094, 8.911, -9.792], [3.095, 3.546, -9.72], [-1.535, 11.564, -9.721], [-4.629, 11.536, -9.645], [-1.54, 6.216, -7.908], [1.544, 6.213, -7.905], [0.0, 8.887, -7.906], [0.008, 3.537, -7.881], [-3.085, 8.895, -7.882], [3.085, 3.549, -7.853], [-1.537, 11.554, -7.854], [-4.621, 11.54, -7.808], [0.002, 7.106, -7.285], [-1.535, 4.441, -7.276], [-3.074, 7.107, -7.276], [1.536, 4.444, -7.255], [-1.536, 9.765, -7.255], [-4.612, 9.761, -7.213], [-3.073, 12.433, -7.213], [-0.005, 1.783, -7.213], [-3.072, 12.433, -5.337], [-0.004, 1.781, -5.336], [-1.536, 9.764, -5.358], [-4.612, 9.762, -5.336], [0.001, 7.105, -5.373], [-3.074, 7.104, -5.368], [1.536, 4.443, -5.358], [-1.537, 4.441, -5.368], [-1.537, 11.538, -4.712], [1.537, 0.888, -4.711], [0.003, 8.878, -4.73], [-3.072, 8.875, -4.719], [1.538, 6.22, -4.73], [-1.536, 6.217, -4.734], [3.072, 3.556, -4.712], [-0.002, 3.558, -4.719], [-1.538, 11.543, -2.832], [1.538, 0.888, -2.832], [0.0, 8.879, -2.832], [-3.076, 8.879, -2.832], [1.538, 6.215, -2.832], [-1.538, 6.215, -2.832], [3.076, 3.552, -2.832], [0.0, 3.552, -2.832], [0.0, 10.655, -2.209], [-3.076, 10.655, -2.209], [-3.076, 5.327, -2.209], [-1.538, 7.991, -2.209], [-1.538, 2.664, -2.209], [0.0, 5.327, -2.209], [0.0, 0.0, -2.209], [1.538, 2.664, -2.209], [0.0, 10.655, -0.315], [-3.076, 10.655, -0.315], [-3.076, 5.327, -0.315], [-1.538, 7.991, -0.315], [-1.538, 2.664, -0.315], [0.0, 5.327, -0.315], [0.0, 0.0, -0.315], [1.538, 2.664, -0.315], [-1.538, 11.543, 0.315], [1.538, 0.888, 0.315], [0.0, 8.879, 0.315], [-3.076, 8.879, 0.315], [1.538, 6.215, 0.315], [-1.538, 6.215, 0.315], [3.076, 3.552, 0.315], [0.0, 3.552, 0.315], [-1.538, 11.543, 2.203], [1.538, 0.888, 2.203], [0.0, 8.879, 2.203], [-3.076, 8.879, 2.203], [1.538, 6.215, 2.203], [-1.538, 6.215, 2.203], [3.076, 3.552, 2.203], [0.0, 3.552, 2.203], [-3.076, 12.431, 2.826], [0.0, 1.776, 2.826], [-1.538, 9.767, 2.826], [-4.614, 9.767, 2.826], [0.0, 7.103, 2.826], [-3.076, 7.103, 2.826], [1.538, 4.44, 2.826], [-1.538, 4.44, 2.826], [-3.076, 12.429, 4.729], [-0.002, 1.77, 4.719], [-1.534, 9.768, 4.73], [-4.615, 9.764, 4.723], [0.006, 7.108, 4.725], [-3.082, 7.1, 4.725], [1.546, 4.436, 4.719], [-1.538, 4.433, 4.715], [-1.536, 11.545, 5.359], [1.531, 0.883, 5.346], [-0.006, 8.879, 5.385], [-3.07, 8.875, 5.345], [1.539, 6.206, 5.352], [-1.532, 6.214, 5.324], [3.08, 3.548, 5.365], [0.005, 3.552, 5.328], [-1.539, 6.2, 7.193], [0.005, 3.544, 7.204], [1.523, 0.881, 7.236], [-3.08, 8.874, 7.231], [1.545, 6.199, 7.25], [-1.542, 11.555, 7.262], [3.085, 3.545, 7.275], [-0.01, 8.876, 7.308], [-3.082, 10.665, 7.824], [1.55, 7.977, 7.819], [1.538, 2.655, 7.836], [0.002, 5.311, 7.854], [-1.516, 2.669, 7.849], [-4.612, 8.01, 7.876], [-1.564, 7.96, 7.906], [4.611, 2.661, 7.916], [-3.247, 10.459, 9.687], [-2.821, 5.266, 9.684], [1.238, 2.64, 9.702], [-0.382, 5.36, 9.724], [-4.462, 8.401, 9.734], [-1.2, 2.753, 9.729], [-1.641, 7.453, 9.75], [0.052, 0.044, 9.868], [2.738, 3.723, 11.005], [-1.625, 11.19, 11.03], [0.239, 7.246, 11.011], [-3.413, 7.013, 11.134], [-1.56, 8.759, 12.03], [2.515, 1.5, 12.106], [0.731, 5.0, 12.084], [-2.968, 5.289, 13.171], [-5.09, 9.033, 13.312], [-0.893, 1.792, 13.297], [-2.804, 7.922, 14.052], [-0.67, 4.294, 14.07], [1.348, 0.803, 14.166], [-2.536, 10.411, 15.009], [1.598, 3.276, 15.014], [-0.517, 6.834, 14.922], [-3.816, 7.264, 16.292], [-5.827, 10.845, 16.417], [-1.748, 3.734, 16.322], [-1.449, 10.984, 17.212], [2.642, 3.916, 17.215], [0.549, 7.422, 17.152], [-1.727, 8.462, 18.06], [-3.729, 12.053, 18.166], [0.322, 4.934, 18.077]]}}], "notes_on_the_results": {"notes": ["the chemical potentials given are in the middle of the range that the two crystals allow; the search could add or remove atoms at those, as if from a reservoir, and the interface energy includes what that gained; had the two crystals been their only source, with pure elements left over, the same cells would give about 2.2 J/m², or less if those elements reacted in turn"]}, "run_times": ["structure search with the learned potential PET-MAD, 2 runs (90 to 174 atoms): 555 to 593 s each on 16 vCPUs (AMD EPYC, Intel Xeon).", "r²SCAN relaxation in our DFT code, 2 runs (90 to 174 atoms): 57 to 159 s each on 16 vCPUs (AMD EPYC, Intel Xeon).", "r²SCAN single point in our DFT code (90 atoms): 181 s on 16 vCPUs (AMD EPYC).", "r²SCAN single point in our DFT code (174 atoms): 111 s on 16 vCPUs (AMD EPYC)."]}